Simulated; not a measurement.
{"formula": "Sr2PuNbO6", "space_group": "C2/m", "property": "effective masses", "method": {"name": "r²SCAN without spin–orbit coupling or phonons, as the bare bands' conductivity masses, averaged over each edge's carriers at 300 K", "program": "The DFT code and BoltzTraP2 26.3.1"}, "notes": ["A carrier's mass is the harmonic mean over directions.", "The distance to the next band is the least at one k-point, among the states within 0.1 eV of the edge.", "A density-of-states mass is that of one band with both spins which would hold as many carriers.", "The moments are held in their order, which a real crystal may have lost at 300 K. Another order, even of nearly the same energy, can halve or double a heavy mass.", "In reality an actinide's 5f bands are much changed by spin–orbit coupling and by correlation, which are left out, so the figures for any edge that is made of them are only a rough guide.", "Coordinates of k are in the reciprocal axes of the conventional cell.", "The remaining notes are on the crystal's structure and ground state.", "A partly filled 5f shell has several states in r²SCAN, and a calculation can end in one that is up to 0.1 eV per atom above the lowest, with another gap and another ranking of the magnetic orders.", "r²SCAN puts the filled 5f levels of plutonium too high and the empty ones too low, so the real gap may be much wider than r²SCAN's, as it was by 1.5 to 2 eV in our tests of three dioxides.", "With spin–orbit coupling a gap in r²SCAN is usually too narrow, so it needn't be nearer the real one than the gap without.", "r²SCAN can choose the wrong magnetic order, or give one to a crystal that really has none."], "caution": "Some of these results are doubtful; see the notes after them.", "values": {"electron_mass_mₑ": 0.71, "electron_masses_by_direction_mₑ": {"along b": 0.46, "at 2° from c": 0.51, "at 2° from the normal to the bc plane": 12}, "electron_density_of_states_mass_mₑ": 0.78, "effective_density_of_conduction_states_at_300_K_per_cm3": 1.7e+19, "conduction_bottom_at": "Γ", "distance_to_the_next_conduction_band_of_its_spin_eV": 0.23, "distance_to_the_conduction_bottom_of_the_other_spin_eV": 0.33, "hole_mass_mₑ": 9.1, "hole_masses_by_direction_mₑ": {"at 18° from the normal to the bc plane": 6.1, "along b": 12, "at 18° from c": 12}, "hole_density_of_states_mass_mₑ": 7.0, "effective_density_of_valence_states_at_300_K_per_cm3": 4.7e+20, "valence_top_at": "zone-boundary point k = (0.5, 0.5, −0.5)", "distance_to_the_next_valence_band_of_its_spin_eV": 0.04, "distance_to_the_valence_top_of_the_other_spin_eV": "over 3"}, "structure": {"cell": {"a": 10.115, "b": 5.87, "c": 5.955, "beta": 123.85}, "sites": [["Sr", "4i", 0.2454, 0, 0.7276], ["Pu", "2a", 0, 0, 0], ["Nb", "2d", 0, 0.5, 0.5], ["O", "4i", 0.273, 0, 0.1756], ["O", "8j", 0.0581, 0.2619, 0.329]], "relaxed_in": "r²SCAN", "starting_structure": "a calculated one from the Open Quantum Materials Database"}, "ground_state": {"method": "r²SCAN", "program": "dft", "energy_above_hull_meV_per_atom": 13, "magnetic_order": "ferromagnetic", "kind_of_order_is_decided_in_this_method": false}, "notes_on_the_results": {"notes": ["Spin–orbit coupling, which is left out, takes much of r²SCAN's gap, so the real masses may be far from these, and even several times lighter.", "Holes, whose edge lies at the zone-boundary point k = (0.5, 0.5, −0.5): 6.12 mₑ at 18° from the normal to the bc plane, 11.9 along b and 12.1 at 18° from c, with a harmonic mean of 9.08. Their density-of-states mass, that of one band with both spins which would hold as many carriers as all their valleys do, is 7.02 mₑ. At the edge's own wavevector, the next band of its spin lies 0.19 eV lower. Among the states within 0.1 eV of the edge, that vertical distance falls to about 0.04 eV. The other spin's edge lies about 3.34 eV lower.", "The gap of these bands, 0.35 eV, is well under HSE06's, 1.69, so their edges may be other states than the real ones, or have other shapes.", "The remaining notes are on the crystal's structure and ground state.", "The crystal's relaxation began in space group P-1 with 10 atoms in the primitive cell, and ended within 0.03 Å of the higher symmetry of space group C2/m.", "The ground state's moments on plutonium are the spins alone, without the orbital moments that spin–orbit coupling brings. The real moments on plutonium, and their order, may be quite different, or they may vanish.", "The magnetic order is undecided, since the lowest states are too close to rank with confidence.", "The gap depends on the order: in r²SCAN and on the same k-points, another state, with opposed spins and no net moment, has a gap that is 0.21 eV wider."], "on_the_method": {"known_error": "We have no test on magnets or on bands as narrow as its holes', whose masses depend strongly on the functional, and whose real carriers often hop as small polarons."}}, "run_times": {"this_property": ["r²SCAN single point with band energies, 5 runs (10 atoms, 280 k-points, spin-polarised): from 55 s (bands at 320 k-points) to 1.8 min (bands at 300 k-points) on 16 vCPUs, summing to 6.1 min.", "BoltzTraP2, band interpolation and Boltzmann transport (10 atoms, 6 bands, 699 irreducible k-points): 11 s on 4 vCPUs (AMD EPYC).", "Together these used 98 vCPU-minutes."]}}